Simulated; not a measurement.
{"formula": "GeSiO4", "space_group": "P3_121", "property": "core-level shift in X-ray photoemission", "of": {"line": "Si 2p", "reference": "silicon, in space group 227"}, "method": {"name": "r²SCAN without spin–orbit coupling, with a core electron taken out of one atom in a supercell of 54 atoms, and the valence electrons relaxed (ΔSCF). Our own script subtracts the reference crystal's result", "program": "VASP 6.6.1, with our DFT code and pydefect 0.10.1 for a charged supercell's images", "known_error": "In our tests on 16 lines of oxides with a gap, 11 shifts were 0.4 to 1.5 eV above the measured ones, by 1.1 on average, and the others, which were Ti's and those of the narrow-gap Bi₂O₂Se, were up to 0.8 below them."}, "notes": ["The hole leaves the supercell charged. The screening part includes a correction of +0.85 eV for its periodic images, with the electrons' permittivity of 2.6 to 2.7 that our DFT code gives in r²SCAN.", "Where Si is bonded to oxygen or fluorine, as here, its line is less sure than usual. In our tests on oxides, a second code's shifts differed from VASP's by 0.3 to 0.5 eV.", "Counted from the valence band's top, as the known error's measurements of such crystals are too, a shift tells as much of that top as of the atom's charge. Counted from the Fermi level, as most spectra are, the line would lie higher by up to that top's real distance from the conduction band. The top is r²SCAN's, whose error differs between kinds of state, so a small shift between two crystals with unlike tops may be the functional's.", "The reference is counted from its valence band's top, so the shift is higher than it would be from its Fermi level, by up to its gap. The reference's hole is corrected for its periodic images, and that is subtracted with it.", "A positive shift is a higher binding energy than the reference's. The initial-state part is from the level's depth in the ground state, and the screening part is positive where the hole is screened less well than in the reference. Satellites, vibrations and surfaces are left out.", "The level's depth is from the crystal's own cell, and the screening part from two runs of the supercell with the same settings, with the hole and without. There the hole's atom is a species of its own, and the others may have softer PAW files.", "The reference was calculated at its measured structure.", "The remaining notes are on the crystal's structure and ground state.", "The gap in r²SCAN is typically 20 to 30% too narrow, by our tests."], "values": {"binding_energy_from_the_valence_band_top_eV": 99.48, "binding_energy_shift_eV": 0.69, "initial_state_part_eV": -1.76, "screening_part_eV": 2.45, "counted_from": "the valence band's top", "reference_counted_from": "the valence band's top"}, "structure": {"cell": {"a": 4.95, "c": 11.063}, "sites": [["Ge", "3a", 0.4577, 0, "1/3"], ["Si", "3b", 0.4588, 0, "5/6"], ["O", "6c", 0.1063, 0.7015, 0.2791], ["O", "6c", 0.1254, 0.7195, 0.7867]], "relaxed_in": "r²SCAN", "starting_structure": "an ordered model of a disordered alloy, made by putting other elements into a structure from the Materials Project or the Crystallography Open Database and relaxing it with the learned potential PET-OMat"}, "ground_state": {"method": "r²SCAN", "program": "our DFT code", "energy_above_hull_meV_per_atom": 41, "magnetic_order": "none"}, "run_times": {"this_property": ["Our DFT code, r²SCAN DFPT permittivity and Born charges with their ground state (18 atoms, 50 k-points, 50-point k-mesh for the density and further k-points of its own for the field's response): 9 s on 16 vCPUs (AMD EPYC).", "Our DFT code, r²SCAN DFPT permittivity and Born charges with their ground state (2 atoms, 9×9×9 k-mesh, 9×9×9 k-mesh for the density and further k-points of its own for the field's response): 3 s on 4 vCPUs (AMD EPYC).", "pydefect, image-charge correction, 2 runs: 2 s each on 4 vCPUs (AMD EPYC).", "Its runs, timed or not, include those on its reference."]}}